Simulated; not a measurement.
{"formula": "Y2Zr2S7", "space_group": "Imm2", "property": "dielectric response", "method": {"name": "r²SCAN perturbation theory, at 0 K", "program": "dft", "known_error": "In our tests against measurements, in r²SCAN, electronic permittivities were typically 5% off (81 crystals)."}, "caution": "Some of these results are doubtful; see the notes after them.", "values": {"static_permittivity": null, "electronic_permittivity": null, "ionic_permittivity": null, "refractive_index": null, "principal_refractive_indices": null, "birefringence": null, "reflectance_below_the_gap": null, "electronic_polarisability_Å3_per_formula_unit": null, "static_permittivity_tensor": null, "electronic_permittivity_tensor": null, "born_charges_e": null, "infrared_active_frequencies_cm-1": null, "permittivity_that_each_adds": null, "other_optical_frequencies_cm-1": null, "highest_polar_longitudinal_frequency_cm-1": null}, "structure": {"cell": {"a": 3.802, "b": 13.736, "c": 8.365}, "sites": [["Y", "4d", 0, 0.2325, 0], ["Zr", "2a", 0, 0, 0.2576], ["Zr", "2b", 0, 0.5, 0.204], ["S", "2a", 0, 0, 0.926], ["S", "4d", 0, 0.1035, 0.5236], ["S", "4d", 0, 0.319, 0.2962], ["S", "4d", 0, 0.3725, 0.7082]], "relaxed_in": "r²SCAN", "starting_structure": "a calculated one from the Alexandria database"}, "ground_state": {"method": "r²SCAN", "program": "dft", "energy_above_hull_meV_per_atom": 85, "magnetic_order": "none"}, "notes_on_the_results": {"notes": ["The numbers that follow are only as calculated, and are too unsure to count as results. In r²SCAN the least direct gap is only 0.29 eV, under our limit of 0.3 eV, below which the response to a field may not be converged.", "Electronic permittivity ε∞, with the ions held: 9.98 along a, 10.48 along b and 10.44 along c, with a mean of 10.30. Well below the gap and above the vibrations, the mean gives a refractive index of 3.210, and the birefringence is 0.079. The least direct gap is only 0.29 eV in r²SCAN, whose gaps are usually too narrow, so the electronic permittivity and the figures that grow with it may be too large. In our tests r²SCAN's ε∞ was 7% above measurement in GaAs, but 29% in Cu₂O, whose band edge has d states.", "Born charges in e, as means over directions, with their range over an element's sites: Y +4.28, Zr +4.79 to +5.24, S −2.97 to −2.42.", "Static permittivity, with the ions free and the cell held: 29.1 along a, 70.3 along b and 23.4 along c, with a mean of 40.9. Of the 30.6 that the ions add to the mean permittivity, 17.4 comes from the vibration at 57 cm⁻¹ (kinetic energy 45% Y, 44% S and 11% Zr), 3.96 from that at 182 cm⁻¹ (74% S and 18% Zr) and 2.53 from that at 173 cm⁻¹ (82% S). The polar vibrations' mean frequency, weighted by what each adds and taken over inverse squares, is 72 cm⁻¹.", "Optical vibrations at Γ, without the longitudinal shift, run from 57 to 366 cm⁻¹, and number 30. The lowest optical vibration's kinetic energy is 45% Y, 44% S and 11% Zr, and the highest one's 92% S. With the field that a long polar wave brings, the highest frequency in any direction is 384 cm⁻¹, and that vibration's kinetic energy is 83% S and 12% Y.", "The remaining notes are on the crystal's structure and ground state.", "In a separate calculation of its elastic constants at 0 K, a strain lowered the structure's energy, so it came out mechanically unstable. These values are for it undistorted.", "In r²SCAN, a gap as narrow as this crystal's is often half the real one, or less."]}, "run_times": {"this_property": ["r²SCAN DFPT Γ-point phonons, permittivity and Born charges with their ground state (11 atoms, 216 k-points, further k-points of its own for the field's response): 1.8 min on 16 vCPUs (Intel Xeon).", "r²SCAN DFPT Γ-point phonons with their ground state (11 atoms, 864 k-points): 2.2 min on 16 vCPUs (Intel Xeon).", "Together these used 64 vCPU-minutes."]}}